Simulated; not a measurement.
{"formula": "Ca2MgNi16", "space_group": "R3m", "property": "magnetic moments under pressure", "method": {"name": "r²SCAN, from cells of slightly less and more volume with the shape and atoms relaxed, at 0 K", "program": "dft", "known_error": "In our tests of r²SCAN on three strongly magnetic metals, the net moment's fall with pressure was within 12% of the measured one in two of them, but three times too small in YFe₂, and in 29 crystals whose d ln m/d ln V was 1 or more, another meta-GGA found no magnetic order in half, and typically differed by a factor of two in the rest."}, "notes": ["The remaining notes are on the crystal's structure and ground state.", "r²SCAN can give a metal moments that are too large, or that the real one lacks, and can choose the wrong order."], "structure": {"cell": {"a": 8.312, "c": 11.999}, "sites": [["Ca", "3a", 0, 0, 0], ["Ca", "3a", 0, 0, 0.3068], ["Mg", "3a", 0, 0, 0.5603], ["Ni", "3a", 0, 0, 0.7592], ["Ni", "9b", 0.1646, 0.8354, 0.8354], ["Ni", "9b", 0.1665, 0.8335, 0.1454], ["Ni", "9b", 0.1702, 0.8298, 0.4906], ["Ni", "18c", 0.0385, 0.372, 0.3243]], "relaxed_in": "r²SCAN", "starting_structure": "a calculated one from the Alexandria database"}, "values": {"log_moment_slope_with_log_volume": 1.02, "hydrostatic_bulk_modulus_GPa": 146}, "ground_state": {"method": "r²SCAN", "program": "dft", "energy_above_hull_meV_per_atom": 16, "magnetic_order": "ferromagnetic"}, "notes_on_the_results": {"notes": ["With 2% less and more volume (steps of 0.02 in ln V), and the shape and atoms relaxed, in the same magnetic order, the pressure changes by +3.06 and −2.77 GPa, which is a bulk modulus of 146 GPa. Each 1% of volume changes a by 0.35% and c by 0.30%.", "The integral of the spin density's size, which is 0.63 μB per atom, changes by −2.07% when squeezed and by +2.00% when stretched, so d ln m/d ln V is 1.02. The net moment changes by −0.146 and +0.139 μB per formula unit."]}, "run_times": {"this_property": ["r²SCAN relaxation in a fixed cell, 5 runs (19 atoms, 500 k-points, spin-polarised): from 2.8 min (2 steps) to 5.7 min (4 steps) on 16 vCPUs (Intel Xeon), summing to 18 min."]}}